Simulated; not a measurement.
{"formula": "HfNbMo4", "space_group": "F-43m", "property": "relaxed structure and formation energy", "method": {"name": "r²SCAN", "program": "dft", "known_error": "On alloys and other crystals with few anions or none in our tests, it missed measured formation enthalpies by 0.05 eV per atom and volumes by 1.5% on average. Its competing phases and elements may have used any of our builds. Put on one zero, their energies agreed within 0.13 meV per atom in nine of ten, but about one magnetic run in fifty ended in another state."}, "notes": ["A learned potential took the relaxation's first steps, and DFT finished it. No distortion of lower symmetry was looked for, except any that an order of spins or orbitals brings, so the crystal may be unstable against one.", "The values with spin–orbit coupling rest on a further run, with no atom moved. All the others leave it out.", "The hull is built from a list of measured and predicted phases of these elements, in the same method. Most of those were relaxed by a learned potential and then loosely by DFT, which in a few left the potential's cell as it was.", "In our tests the cohesive energies of 22 transition metals missed by 0.4 eV per atom on average, and a compound carries its elements' errors in proportion.", "The states at the Fermi level are averaged over about 0.1 eV.", "The formation energy is relative to hcp Hf, bcc Nb and bcc Mo.", "Our list of phases has no other structure of this formula, so none was compared."], "values": {"formation_energy_eV_per_atom": -0.057, "energy_above_hull_meV_per_atom": 83, "cohesive_energy_eV_per_atom": 5.94, "band_gap_eV": 0.0, "states_at_fermi_level_per_eV_per_atom": 0.56, "unenhanced_sommerfeld_coefficient_mJ_per_K2_per_mol_of_atoms": 1.32, "density_g_per_cm3": 10.35, "volume_Å3_per_atom": 17.51, "magnetic_order": "none", "formation_energy_with_spin_orbit_eV_per_atom": -0.058, "band_gap_with_spin_orbit_eV": 0.0, "states_at_fermi_level_with_spin_orbit_per_eV_per_atom": 0.57, "dimensions_of_bonding": 3, "is_polar": false, "nearest_neighbours_Å": {"Mo–Mo": 2.64, "Hf–Mo": 3.11, "Nb–Mo": 3.11}, "neighbours": {"Hf": "12 Mo at 3.11 Å and 4 Nb at 3.24 Å", "Nb": "12 Mo at 3.11 Å and 4 Hf at 3.24 Å", "Mo": "6 Mo (3 at 2.64 and 3 at 2.65 Å), 3 Nb at 3.11 Å and 3 Hf at 3.11 Å [icosahedron]"}, "lowest_mixture_of_other_formulas": [{"formula": "HfMo2", "space_group": "Fd-3m", "share_of_atoms": 0.5, "formation_energy_eV_per_atom": -0.166, "structure_is_from": "the Materials Project"}, {"formula": "NbMo2", "space_group": "I4/mmm", "share_of_atoms": 0.5, "formation_energy_eV_per_atom": -0.114, "structure_is_from": "OQMD"}], "energy_above_that_mixture_meV_per_atom": 83}, "structure": {"cell": {"a": 7.491}, "sites": [["Hf", "4a", 0, 0, 0], ["Nb", "4c", 0.25, 0.25, 0.25], ["Mo", "16e", 0.6248, 0.6248, 0.6248]], "relaxed_in": "r²SCAN", "before_relaxation": {"source": "a calculated one from the Alexandria database", "space_group": "F-43m", "cell": {"a": 7.524}, "sites": [["Hf", "4a", 0, 0, 0], ["Nb", "4c", 0.25, 0.25, 0.25], ["Mo", "16e", 0.6248, 0.6248, 0.6248]]}}, "notes_on_the_results": {"notes": ["No lower state came from starting with parallel spins."]}, "run_times": {"relaxation_and_ground_state": ["The learned potential PET-MAD, first guess at the structure, which DFT may not use (6 atoms): 11 s on 4 vCPUs (Intel Xeon).", "r²SCAN single point, 5 runs (6 atoms): from 10 s to 18 s (both of those: 7×7×7 k-mesh, spin-polarised, light settings) on 4 vCPUs (Intel Xeon), summing to 64 s.", "r²SCAN relaxation (6 atoms, 7×7×7 k-mesh, 5 steps): 18 s on 4 vCPUs (Intel Xeon).", "r²SCAN single point with band energies (6 atoms, 432 k-points, bands at 83 k-points): 35 s on 4 vCPUs (Intel Xeon).", "r²SCAN single point with density of states (6 atoms, 6×6×6 k-mesh, 12×12×12 k-mesh for the density of states): 15 s on 4 vCPUs (Intel Xeon).", "r²SCAN+SOC single point with density of states (6 atoms, 6×6×6 k-mesh, 12×12×12 k-mesh for the density of states): 14 s on 16 vCPUs (Intel Xeon).", "Together these used 13 vCPU-minutes."]}}